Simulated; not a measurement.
{"formula": "PbSn(AsO4)2", "space_group": "C2/m", "property": "spin–orbit splittings at the band edges", "method": {"name": "r²SCAN with spin–orbit coupling", "program": "dft", "known_error": "In our tests on 11 semiconductors with no atom heavier than tellurium, r²SCAN's split-off energies were typically 5% under the measured ones (in Carrier and Wei, arXiv:cond-mat/0403409), while its gaps are usually too narrow, and its spin splittings have had only one test against measurement (Sakano et al., arXiv:1205.3005)."}, "notes": ["The bands, and so the gap, were made self-consistent with spin–orbit coupling, with no atom moved.", "The crystal has an inversion, which with time reversal keeps every level twofold, so no band's spins are split.", "Coordinates of k are in the reciprocal axes of the conventional cell.", "The remaining notes are on the crystal's structure and ground state.", "The gap in r²SCAN is typically 20 to 30% too narrow, by our tests.", "With spin–orbit coupling a gap in r²SCAN is usually too narrow, so it needn't be nearer the real one than the gap without."], "structure": {"cell": {"a": 8.224, "b": 5.535, "c": 7.641, "beta": 93.08}, "sites": [["Pb", "2a", 0, 0, 0], ["Sn", "2c", 0, 0, 0.5], ["As", "4i", 0.3691, 0, 0.7176], ["O", "4i", 0.244, 0, 0.5359], ["O", "4i", 0.2976, 0, 0.9158], ["O", "8j", 0.0109, 0.2487, 0.2985]], "relaxed_in": "r²SCAN", "starting_structure": "a calculated one, made by putting other elements into a structure from the Materials Project or the Crystallography Open Database and relaxing it with the learned potential PET-OMat"}, "values": {"r²SCAN_gap_without_the_coupling_eV": 3.53, "r²SCAN_gap_with_the_coupling_eV": 3.43, "valence_top_at": "near k = (0.43, 0.47, −0.42)", "conduction_bottom_at": "zone-boundary point k = (0, 0, 0.5)", "valence_spin_splitting_meV": 0, "valence_spin_splitting_coefficient_α_eV_Å": 0, "conduction_spin_splitting_meV": 0, "conduction_spin_splitting_coefficient_α_eV_Å": 0}, "ground_state": {"method": "r²SCAN", "program": "dft", "energy_above_hull_meV_per_atom": 9, "magnetic_order": "none"}, "notes_on_the_results": {"notes": ["Without the coupling, neither edge is a threefold level that lies clear of the other bands, so no split-off energy is given."]}, "run_times": {"this_property": ["r²SCAN+SOC single point with band energies (12 atoms, 63 k-points, with a search for the band edges over many further k-points): 16 s on 16 vCPUs (Intel Xeon)."]}}